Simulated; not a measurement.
{"formula": "VNi6Pd", "space_group": "P4/mmm", "property": "optical response and colour of a metal", "method": {"name": "r²SCAN", "program": "dft", "known_error": "In our tests on 21 metals, its reflectance near 633 nm missed the measured one by 4 percentage points in the median, but by 19 to 28 in copper, TiN and AuAl₂, and in an earlier test by 38 in VN."}, "notes": ["The spectrum is that of independent particles, without local fields or spin–orbit coupling. The free electrons' damping isn't calculated, but taken as 0.1 eV. The transitions between bands are smeared by 0.1 eV, and their lifetimes, which would smooth peaks and dips, are left out.", "A reflectance is a flat surface's at normal incidence, and the colour is that of its mirror reflection in daylight. They and ε are means over polarisations. The film is free-standing and has that mean ε, and the sunlight is AM1.5G. The sphere is far smaller than the wavelength, and a value for a range is a mean over photon energy.", "These are the figures of the magnetic order that is given, and can change much with that order. The plasma energy and colour can be far off if the moments are false.", "The lowest plasmon is taken as the first energy at which ε₁ rises through zero with an ε₂ under 2, or under 5 if that zero is sharp."], "caution": "The crystal's structure or ground state is in some doubt; see the notes after the results.", "values": {"unscreened_plasma_energy_of_free_electrons_eV": 3.98, "least_unscreened_plasma_energy_over_polarisations_eV": 3.83, "polarisation_of_plasmon_and_onset": "none, as they are those of the mean ε", "lowest_plasmon_eV": null, "interband_onset_eV": null, "reflectance_percent": {"450 nm": 70, "550 nm": 72, "633 nm": 73, "650 nm": 73}, "permittivity_at_633_nm": {"ε1": -19, "ε2": 34}, "interband_ε2": {"0.5 eV": 90, "0.75 eV": 79, "1 eV": 82, "1.25 eV": 71, "1.5 eV": 57, "2 eV": 32, "3 eV": 13, "5 eV": 5.5}, "plasmonic_quality_−ε1/ε2_at_633_nm": 0.56, "colour_CIELAB": {"L*": 88, "a*": -1, "b*": 1, "C*": 2}, "sunlight_absorbed_by_an_opaque_piece_percent": 28, "daylight_through_a_10_nm_film_percent": 13, "width_of_hyperbolic_range_eV": 0.0, "absorption_of_a_small_sphere_in_water_um2_per_um3": {"400 to 700 nm": 10, "700 to 1350 nm": 2.3}, "mean_interband_ε2_from_800_to_2500_nm": 74}, "structure": {"cell": {"a": 5.084, "c": 3.485}, "sites": [["V", "1a", 0, 0, 0], ["Ni", "2f", 0, 0.5, 0], ["Ni", "4k", 0.241, 0.241, 0.5], ["Pd", "1c", 0.5, 0.5, 0]], "relaxed_in": "r²SCAN", "starting_structure": "a calculated one from the Alexandria database"}, "ground_state": {"method": "r²SCAN", "program": "dft", "energy_above_hull_meV_per_atom": 60, "magnetic_order": "ferrimagnetic", "kind_of_order_is_decided_in_this_method": false}, "notes_on_the_results": {"notes": ["The free electrons' plasma energy is 3.98 eV (4.1 across c and 3.8 along c). The mean ε₁ first rises through zero at 0.60 eV, but with an ε₂ of 82 that is too damped to count as a plasmon. The mean ε has no plasmon up to 24 eV.", "The mean ε₂ of the transitions between bands is already over 1 at 0.3 eV, the lowest energy that is looked at, so no onset is given.", "The absorption of a small sphere of it in water has no strong, clear peak between 0.5 and 5 eV, but rises to 96 μm² per μm³ by 5 eV. The sphere's plasmon needs ε₁ near −3.5 and a small ε₂.", "From 0.91 eV to 1.17 eV, ε₁ is negative for one polarisation and positive for another, and that is the widest of several such stretches. But to count as hyperbolic it has to be larger in size than ε₂ in both, and no such range is 0.05 eV wide. Within that stretch it comes nearest at 1.03 eV, where ε is −6.0 + 74i across c and 8.8 + 94i along c.", "The remaining notes are on the crystal's structure and ground state.", "The magnetic order is undecided, since the lowest states are too close to rank with confidence. DFT often gives a metal weak moments that the real one lacks, so this one's may not be real."]}, "run_times": {"this_property": ["r²SCAN single point with independent-particle optics (8 atoms, 1,008 k-points, 252-point k-mesh for the optics, 142 bands, k·p interpolation between the k-points, spin-polarised): 2.3 min on 4 vCPUs (AMD EPYC)."]}}